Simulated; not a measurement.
{"formula": "BiICl4", "space_group": "C2/c", "property": "band gap", "method": {"name": "HSE06, without phonons or spin–orbit coupling, but for the values that name the coupling", "program": "dft", "known_error": "In our tests on 56 compounds of Tl, Pb or Bi, HSE06 without spin–orbit coupling missed the measured gap by 0.5 eV on average, and was usually too wide."}, "notes": ["HSE06's band edges were sought on its k-mesh, at points where the ground state's bands lie at or near their edges, and where its own levels pointed to a narrower gap. So a place that symmetry doesn't fix is usually taken from those bands, and is only rough.", "The change that spin–orbit coupling makes to the gap is from HSE06 made self-consistent with it.", "In our tests on 16 gaps under 4 eV, HSE06 with the coupling was 0.2 eV narrower than measured on average, and it can be 1 eV narrower in an ionic crystal.", "Coordinates of k are in the reciprocal axes of the conventional cell."], "caution": "The crystal's structure or ground state is in some doubt; see the notes after the results.", "values": {"band_gap_eV": 3.16, "gap_type": "indirect", "valence_top_at": "zone-boundary point k = (0, 1, 0)", "conduction_bottom_at": "near k = (0.42, 0.96, 0.05)", "least_direct_gap_eV": 3.27, "least_direct_gap_at": "zone-boundary point k = (0, 1, 0)", "band_gap_with_spin_orbit_eV": 2.42, "least_direct_gap_with_spin_orbit_eV": 2.51}, "structure": {"cell": {"a": 5.983, "b": 19.847, "c": 6.654, "beta": 92.77}, "sites": [["Bi", "4e", 0, 0.0621, 0.25], ["I", "4e", 0, 0.6653, 0.25], ["Cl", "8f", 0.2544, 0.0319, 0.5969], ["Cl", "8f", 0.1699, 0.1616, -0.0109]], "relaxed_in": "r²SCAN+rVV10", "starting_structure": "a calculated one from the Alexandria database"}, "ground_state": {"method": "r²SCAN+rVV10", "program": "dft", "energy_above_hull_meV_per_atom": 56, "band_gap_eV": 2.5, "band_gap_with_spin_orbit_eV": 1.87, "magnetic_order": "none"}, "notes_on_the_results": {"notes": ["The remaining notes are on the crystal's structure and ground state.", "The crystal's relaxation moved far from the starting structure."]}, "run_times": {"this_property": ["HSE06 single point with band energies, 2 runs (12 atoms): 11 s (10 k-points, bands at 4 k-points) and 30 s (36 k-points, bands at 8 k-points) on 16 vCPUs.", "HSE06+SOC single point with band energies (12 atoms, 10 k-points, bands at 4 k-points): 75 s on 16 vCPUs (AMD EPYC).", "Together these used 31 vCPU-minutes."]}}